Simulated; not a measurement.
{"formula": "Ca2Pd2Ag3", "space_group": "C2/m", "property": "optical response and colour of a metal", "method": {"name": "r²SCAN", "program": "dft", "known_error": "In our tests on 21 metals, its reflectance near 633 nm missed the measured one by 4 percentage points in the median, but by 19 to 28 in copper, TiN and AuAl₂, and in an earlier test by 38 in VN."}, "notes": ["The spectrum is that of independent particles, without local fields or spin–orbit coupling. The free electrons' damping isn't calculated, but taken as 0.1 eV. The transitions between bands are smeared by 0.1 eV, and their lifetimes, which would smooth peaks and dips, are left out.", "A reflectance is a flat surface's at normal incidence, and the colour is that of its mirror reflection in daylight. They and ε are means over polarisations. The film is free-standing and has that mean ε, and the sunlight is AM1.5G. The sphere is far smaller than the wavelength, and a value for a range is a mean over photon energy.", "r²SCAN puts the filled d bands of Ag too high, so any transitions from them begin too low, in a true metal by some tenths of an eV.", "The lowest plasmon is taken as the first energy at which ε₁ rises through zero with an ε₂ under 2, or under 5 if that zero is sharp. The strongest peak of energy loss can lie far higher. Over 8 eV ε₁ often grazes zero, so the plasmon can be many eV wide, and another zero could have counted. Its energy hasn't been tested against measurement."], "structure": {"cell": {"a": 9.929, "b": 4.139, "c": 7.113, "beta": 97.05}, "sites": [["Ca", "4i", 0.3776, 0, 0.6659], ["Pd", "4i", 0.0897, 0, 0.6538], ["Ag", "2a", 0, 0, 0], ["Ag", "4i", 0.3108, 0, 0.1088]], "relaxed_in": "r²SCAN", "starting_structure": "a calculated one from the Alexandria database"}, "values": {"unscreened_plasma_energy_of_free_electrons_eV": 4.57, "least_unscreened_plasma_energy_over_polarisations_eV": 4.16, "polarisation_of_plasmon_and_onset": "in the direction in which the crystal conducts best", "lowest_plasmon_eV": 8.27, "interband_onset_eV": null, "reflectance_percent": {"450 nm": 47, "550 nm": 50, "633 nm": 54, "650 nm": 56}, "permittivity_at_633_nm": {"ε1": -4.7, "ε2": 9.6}, "interband_ε2": {"0.5 eV": 53, "0.75 eV": 50, "1 eV": 29, "1.25 eV": 17, "1.5 eV": 13, "2 eV": 9.3, "3 eV": 7.1, "5 eV": 4.5}, "plasmonic_quality_−ε1/ε2_at_633_nm": 0.49, "colour_CIELAB": {"L*": 76, "a*": 3, "b*": 3, "C*": 4}, "sunlight_absorbed_by_an_opaque_piece_percent": 38, "daylight_through_a_10_nm_film_percent": 42, "width_of_hyperbolic_range_eV": 0.0, "absorption_of_a_small_sphere_in_water_um2_per_um3": {"400 to 700 nm": 29, "700 to 1350 nm": 6.7}, "mean_interband_ε2_from_800_to_2500_nm": 31}, "ground_state": {"method": "r²SCAN", "program": "dft", "energy_above_hull_meV_per_atom": 43, "magnetic_order": "none"}, "notes_on_the_results": {"notes": ["The free electrons' plasma energy is 4.57 eV (5.1 at 43° from c, 4.5 along b and 4.2 at 36° from a). The plasmon is given for light polarised in the direction in which the crystal conducts best. With the transitions between bands, the lowest plasmon lies at 8.27 eV, where that polarisation's ε₁ rises through zero and ε₂, with the free electrons' part, is 1.5.", "For light polarised in the direction in which the crystal conducts best, the ε₂ of the transitions between bands is already over 1 at 0.3 eV, the lowest energy that is looked at, so no onset is given. A clear window, in which it stays under 1 just above the plasmon, is looked for only where the plasmon lies under 5 eV.", "At 633 nm, by axis, ε is −6.3 + 9.3i nearly perpendicular to the ab plane, −5.7 + 9.9i along b and −2.1 + 9.6i at 3° from a. Depending on the polarisation, the reflectance runs from 47 to 59%, a contrast of 12 points.", "The absorption of a small sphere of it in water has no strong, clear peak between 0.5 and 5 eV, but rises to 86 μm² per μm³ by 5 eV. The sphere's plasmon needs ε₁ near −3.5 and a small ε₂.", "From 2.40 eV to 3.46 eV, ε₁ is negative for one polarisation and positive for another, and that is the widest of several such stretches. But to count as hyperbolic it has to be larger in size than ε₂ in both, and no such range is 0.05 eV wide. Within that stretch it comes nearest at 2.91 eV, where ε is −3.9 + 6.3i at 17° from c and 1.2 + 8.6i at 10° from a."]}, "run_times": {"this_property": ["r²SCAN single point with independent-particle optics (7 atoms, 432 k-points, 216-point k-mesh for the optics, 121 bands, k·p interpolation between the k-points): 1.8 min on 4 vCPUs (AMD EPYC)."]}}